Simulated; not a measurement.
{"formula": "ScPdIn", "space_group": "P-62m", "property": "relaxed structure and formation energy", "method": {"name": "r²SCAN", "program": "dft", "known_error": "On alloys and other crystals with few anions or none in our tests, it missed measured formation enthalpies by 0.05 eV per atom and volumes by 1.5% on average. Its competing phases and elements may have used one too. Put on one zero, their energies agreed within 0.13 meV per atom in nine of ten, but about one magnetic run in fifty ended in another state."}, "notes": ["A learned potential took the relaxation's first steps, and DFT finished it. No distortion of lower symmetry was looked for, except any that an order of spins or orbitals brings, so the crystal may be unstable against one.", "The hull is built from a list of measured and predicted phases of these elements, in the same method. Most of those were relaxed by a learned potential and then loosely by DFT, which in a few left the potential's cell as it was.", "In our tests the cohesive energies of 22 transition metals missed by 0.4 eV per atom on average, and a compound carries its elements' errors in proportion.", "The states at the Fermi level are averaged over about 0.1 eV.", "A label such as Pd1 counts that element's sites, in the structure's order."], "caution": "Some of these results are doubtful; see the notes after them.", "values": {"formation_energy_eV_per_atom": -0.814, "energy_above_hull_meV_per_atom": 0, "cohesive_energy_eV_per_atom": 4.32, "band_gap_eV": 0.0, "states_at_fermi_level_per_eV_per_atom": 0.71, "unenhanced_sommerfeld_coefficient_mJ_per_K2_per_mol_of_atoms": 1.67, "density_g_per_cm3": 7.61, "volume_Å3_per_atom": 19.36, "magnetic_order": "none", "dimensions_of_bonding": 3, "is_polar": false, "nearest_neighbours_Å": {"Pd–In": 2.71, "Sc–Pd": 2.91}, "neighbours": {"Sc": "5 Pd (4 at 2.91 and 1 at 3.04 Å), 6 In (2 at 3.04 and 4 at 3.20 Å) and 2 Sc at 3.44 Å", "Pd1": "6 In at 2.71 Å and 3 Sc at 3.04 Å", "Pd2": "3 In at 2.80 Å, 6 Sc at 2.91 Å and 2 Pd at 3.44 Å", "In": "4 Pd (2 at 2.71 and 2 at 2.80 Å), 6 Sc (2 at 3.04 and 4 at 3.20 Å) and 2 In at 3.44 Å"}, "lowest_mixture_of_other_formulas": [{"formula": "Sc3Pd2In3", "space_group": "P-62m", "share_of_atoms": 0.667, "formation_energy_eV_per_atom": -0.763, "structure_is_from": "OQMD"}, {"formula": "ScPd2In", "space_group": "Fm-3m", "share_of_atoms": 0.333, "formation_energy_eV_per_atom": -0.882, "structure_is_from": "the Materials Project"}], "energy_above_that_mixture_meV_per_atom": -11}, "structure": {"cell": {"a": 7.644, "c": 3.443}, "sites": [["Sc", "3f", 0.3978, 0, 0], ["Pd", "1a", 0, 0, 0], ["Pd", "2d", "1/3", "2/3", 0.5], ["In", "3g", 0.7254, 0, 0.5]], "relaxed_in": "r²SCAN", "before_relaxation": {"source": "a calculated one from the Alexandria database", "space_group": "P-62m", "cell": {"a": 7.729, "c": 3.419}, "sites": [["Sc", "3f", 0.3963, 0, 0], ["Pd", "1a", 0, 0, 0], ["Pd", "2d", "1/3", "2/3", 0.5], ["In", "3g", 0.723, 0, 0.5]]}}, "notes_on_the_results": {"notes": ["The formation energy is relative to hcp Sc (ferromagnetic in r²SCAN, unlike the real metal; the moments lower it by about 40 meV per atom), fcc Pd (ferromagnetic in r²SCAN, unlike the real metal; the moments lower it by about 10 meV per atom) and tetragonal In.", "Learned potentials relaxed some other structures of this formula and put them higher, and DFT didn't calculate them, so one may still be lower. The nearest is in space group Pnma, and is estimated to lie about 45 meV per atom higher.", "The relaxed crystal is itself among the listed phases, one built by analogy with a form of ScPtIn.", "No lower state came from starting with parallel or opposed spins."]}, "run_times": {"relaxation_and_ground_state": ["The learned potential PET-MAD, first guess at the structure, which DFT may not use (9 atoms): 16 s on 4 vCPUs (AMD EPYC).", "r²SCAN single point, 10 runs (9 atoms): from 15 s (396 k-points, light settings) to 43 s (275 k-points, spin-polarised, light settings) on 4 vCPUs, summing to 3.7 min.", "r²SCAN single point, 4 runs (18 atoms, spin-polarised, light settings): from 19 s (150 k-points) to 40 s (198 k-points) on 16 vCPUs (AMD EPYC), summing to 2.0 min.", "r²SCAN relaxation (9 atoms, 275 k-points, 5 steps): 28 s on 4 vCPUs (AMD EPYC).", "r²SCAN relaxation (9 atoms, 735 k-points, 5 steps): 22 s on 16 vCPUs (AMD EPYC).", "r²SCAN single point with band energies (9 atoms, 300 k-points, bands at 140 k-points): 12 s on 16 vCPUs (AMD EPYC).", "Together these used 59 vCPU-minutes."]}}